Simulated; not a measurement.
{"formula": "Bi12GeO20", "space_group": "I23", "property": "the electronic permittivity and Born charges in a chosen functional, on the same structure", "method": {"name": "the electrons' response, starting from the crystal as relaxed in r²SCAN", "program": "our DFT code", "settings": {"functional": "pbesol"}, "run_in": "PBEsol", "as_run": ["Our DFT code calculated the response to a field by perturbation theory in PBEsol, on the structure from r²SCAN."], "by_quantity": ["birefringence: PBEsol, on the structure from r²SCAN, of the electrons alone, at long wavelengths; in size", "electronic permittivity: PBEsol, on the structure from r²SCAN", "refractive index: PBEsol, on the structure from r²SCAN, of the electrons alone, at long wavelengths"], "in_general": "Perturbation theory in the chosen functional, with no U, gives the electrons' response to a uniform field, with local fields and exchange and correlation. The structure and magnetic order stay the ground state's, so a difference between functionals is the electrons' alone. Against about 20 crystals' measurements, the mean permittivity in PBEsol was typically 10% high, in r²SCAN 4% high and in HSE06 2% off, more at narrow gaps. Our DFT code, or in a repeat VASP, gives the permittivity and the Born charges, and our own scripts impose the crystal's symmetry and the charges' sum rule, and take square roots for the indices."}, "notes": ["Our DFT code calculated the response to a field by perturbation theory in PBEsol, on the structure from r²SCAN."], "values": {"electronic_permittivity_in_PBEsol": 6.29, "refractive_index_in_PBEsol": 2.508, "birefringence_in_PBEsol": 0}, "structure": {"cell": {"a": 10.191}, "sites": [["Bi", "24f", 0.0165, 0.1762, 0.6813], ["Ge", "2a", 0, 0, 0], ["O", "8c", 0.1003, 0.1003, 0.1003], ["O", "8c", 0.3049, 0.3049, 0.3049], ["O", "24f", 0.0127, 0.3663, 0.2515]], "relaxed_in": "r²SCAN", "starting_structure": "a measured one from the Crystallography Open Database"}, "notes_on_the_results": {"notes": ["Electronic permittivity ε∞, with the ions held: 6.29. Well below the gap and above the vibrations, the mean gives a refractive index of 2.508.", "Born charges in e, as means over directions: Bi +4.25 (principal values +3.31, +4.39 and +5.05), Ge +3.26, O1 −2.64, O2 −2.83 (principal values −3.63, −3.63 and −1.24), O3 −2.70 (principal values −4.03, −2.55 and −1.53)."]}, "run_times": {"this_calculation": ["Our DFT code, PBEsol single point (33 atoms, 3×3×3 k-mesh): 19 s on 4 vCPUs (AMD EPYC).", "Our DFT code, PBEsol DFPT permittivity and Born charges with their ground state (33 atoms, 3×3×3 k-mesh, 4×4×4 k-mesh for the field's response in a reduced basis): 3.3 min on 16 vCPUs (Intel Xeon).", "Together these used 55 vCPU-minutes."]}}